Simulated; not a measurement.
{"defect": "In in place of Si", "place": "1.4 Å into the amorphous SiO₂ from interface 1, amorphous InGaZnO₄ under amorphous SiO₂", "stack": "amorphous SiO₂ on amorphous InGaZnO₄", "series": ["In on the Si site of amorphous SiO₂ in a stack of amorphous SiO₂ on amorphous InGaZnO₄, by its depth at interface 1, amorphous InGaZnO₄ under amorphous SiO₂"], "model": "The clean cell has 245 atoms and is 11.0 × 11.0 Å in the plane. It repeats 14 Å of amorphous InGaZnO₄ and 12 Å of amorphous SiO₂, with no vacuum. The periodic stack has 14 Å of amorphous InGaZnO₄ and 12 Å of amorphous SiO₂, with two abrupt interfaces and no hydrogen. Both glasses were melted and quenched together, with walls to keep their cations from mixing, on the learned potential NEP89, and then annealed on the learned potential PET-MAD, while a restraint kept the layers from polarising along the normal. This one was chosen from 8 that r²SCAN relaxed, by their energies, gaps, built-in fields and odd coordinations. r²SCAN aged it by keeping whichever of 644 local disturbances lowered it, and relaxed its atoms and its period at a fixed area. The disorder of so small a cell leaves a built-in field of about 0.6 V/nm in the amorphous SiO₂, in r²SCAN. It is one model of many possible local structures.", "method": "Plane-wave PAW DFT in our DFT code, with waves that fade out about a cutoff of 510 eV and end at 561, the one k-point (¼, ¼, ¼) and 0.01 eV of Gaussian smearing. The meta-GGA r²SCAN and the screened hybrid HSE06 each relaxed all the atoms, at a fixed lattice. The learned potential PET-MAD, which knows no charge, relaxed 48 starts near this site and proposed 20 forms. Rough neutral single points, and then the relaxed states' orbitals, suggested which charges could be stable with the Fermi level between about -0.5 and 4.2 eV on HSE06's scale below. No charge past ±4 was tried, nor past ±2 in a cell that differs from the clean one only by an O atom or an added H. r²SCAN relaxed the likeliest forms, and some that were built by rule, with the charge +3, +2, +1, 0 or −1. In each charge that it held, it also relaxed any new form among the lowest two that another learned potential found from those forms and 32 or more distortions. That search had two rounds, whose starts and forms are counted together, repeats included. The second had more and other distortions, and handed up to twice as many forms to r²SCAN. HSE06 relaxed the lowest of them and further starts, with the charge +1, 0 or −1. Each charge's lowest state was then solved again, in every functional, with a free spin and a search for lower electronic states. A charge counts only if it stays at the defect. Its periodic images are removed by this study's own solution of Komsa and Pasquarello's model, with a Gaussian charge and a fitted dipole between layers of calculated permittivity, lined up at the far atoms. As a check, HSE06 relaxed each state again in a cell of twice the area, without that search. A layer's band edges are calculated apart, in the same functional on a k-mesh, and lined up by the potential at its inner atoms. They are the bulk material's, and lack a thin layer's confinement, though a monolayer's are those of the lone sheet. A crystal's have r²SCAN's shift from spin–orbit coupling, which nothing else has, and a glass's lie in the tails of its bands. No energy has vibrations or temperature.", "known_errors": "Against 10 measured levels of dangling bonds at Si and SiC under SiO₂, HSE06 was 0.58 eV off on average (28% of the gap). That failed our check, as it did no better between like cases than predicting no change. On Si its +1/0 levels were on average 0.31 eV too low (28%), and its 0/−1 levels 0.13 eV too high (12%). On SiC those of a C adatom over a second-layer C, which may not be the measured centre, were 2.01 eV too high (62%). Against 46 measured levels of main-group defects in bulk crystals, placed in the middle of such stacks' channels, HSE06 gave a value for 43, and was 0.13 eV off on average (7% of the gap). That missed our marks, but beat predicting no change between like cases. Against 24 measured levels of transition metals placed likewise, HSE06 was 0.18 eV off on average (13% of the gap). That passed our check. Against 9 measured levels in insulators, which are less surely assigned, HSE06 gave a value for 7, and was 0.54 eV off on average (8% of the insulator's calculated gap), mostly too low. That missed our marks, but beat predicting no change between like cases. Against 36 measured valence offsets at insulators, HSE06 was 0.73 eV off on average (36% of their size), mostly too low. That missed our marks, but beat predicting no change between like cases. HSE06's isotropic hyperfine couplings were a median of 22% from 9 measured ones. That missed our marks, but beat predicting no change between like cases. This stack's HSE06 barrier for holes from amorphous InGaZnO₄ into amorphous SiO₂, as a mean over its interfaces, is 0.81 eV (51%) under one laboratory's measurement. A 4×4 k-mesh moved r²SCAN's formation energies of seven defects by up to 0.03 eV (about 1%) in a stack on Si that is 12 Å wide, and a Si vacancy's by 0.18 eV (about 5%) in one of 11 Å. The search for forms had one round unless the method says two, and it can miss a lower one, above all in a glass. After one round, a harder search put some charge over 0.1 eV lower in r²SCAN in 18 of 70 random defects, by 0.55 eV on average (19% of those formation energies) and up to 1.3. After two, a third round did so in 8 of 50 others, by 0.47 eV on average (23% of those formation energies) and up to 1.0. A state with fewer than two unpaired electrons had our DFT code's light search for lower electronic states, and its standard one lowered none of 180 such states. In 139 defects, VASP's r²SCAN levels on the same structures differed by 0.02 eV on average (0.8% of the first layer's HSE06 gap).", "notes": ["In charge 0 the atoms ended in different forms in HSE06 and r²SCAN, so part of their difference is one of structure.", "The defect may have further levels in its own layer's wider gap, since a charge whose orbital lies in the bands of amorphous InGaZnO₄ can't be kept on it here."], "conventions": "Edges, levels and orbitals count from each functional's own valence edge of amorphous InGaZnO₄, where that layer comes nearest to the defect. A formation energy has the Fermi level there, and exchanges atoms with tetragonal In and Si. A solid element has its r²SCAN structure, a dense k-mesh, and no spin unless it's Cr, Mn, Fe, Co or Ni. A hybrid's energy for a metal is a doubtful zero, as the program often warned there of an unstable state, and its search lowered Co and Ni by 0.1 to 0.3 eV an atom. Atoms keep their numbers in the clean stack. The near atoms' places count from the defect's centre, with z across the layers. Each is at its periodic image nearest that, so a bond may cross the cell's edge. An IAO charge is an atom's charge in our DFT code's intrinsic atomic orbitals. A distortion includes any shift of whole layers against each other, which so small a cell can exaggerate.", "the_site_in_the_clean_stack_in_HSE06": {"atoms": [{"atom": "Si151", "bonds_angstrom": ["O 1.612", "O 1.624", "O 1.625", "O 1.635"], "bond_angles_degrees": [106.1, 107.2, 108.0, 109.7, 111.8, 113.8], "iao_charge": 1.76}]}, "band_edges_eV": {"HSE06": {"amorphous InGaZnO₄": {"valence": 0.0, "conduction": 2.62}, "amorphous SiO₂": {"valence": -0.47, "conduction": 7.0}}, "HISS": {"amorphous InGaZnO₄": {"valence": 0.0, "conduction": 3.55}, "amorphous SiO₂": {"valence": -0.61, "conduction": 7.94}}, "TASK": {"amorphous InGaZnO₄": {"valence": 0.0, "conduction": 2.47}, "amorphous SiO₂": {"valence": -0.67, "conduction": 7.82}}, "r²SCAN": {"amorphous InGaZnO₄": {"valence": 0.0, "conduction": 1.51}, "amorphous SiO₂": {"valence": -0.49, "conduction": 5.87}}}, "lowest held charges as the Fermi level rises through the gap of amorphous InGaZnO₄": {"HSE06": ["+1", "0", "−1"], "HISS": ["+1", "0", "−1"], "TASK": ["−1"], "r²SCAN": ["−1"]}, "charge_transition_levels": [{"charges": "+1/0", "eV": {"HSE06": 0.37, "HISS": 0.71, "TASK": -0.06}, "against amorphous InGaZnO₄": {"in the gap": ["HSE06", "HISS"], "under the valence edge": ["TASK"]}, "in_HSE06": {"both_charges_can_be_the_lowest": true, "mass_weighted_distortion_angstrom_root_u": 9.6, "note": "The two charges differ in their bonds, so the distortion and any relaxation energy include that rebonding, which may have a barrier.", "from the edges of amorphous InGaZnO₄, eV": {"over_valence": 0.37, "under_conduction": 2.25}, "from the edges of amorphous SiO₂, eV": {"over_valence": 0.84, "under_conduction": 6.63}, "eV in a cell of twice the area": 0.38}}, {"charges": "0/−1", "eV": {"HSE06": 0.68, "HISS": 0.99, "TASK": -0.26, "r²SCAN": 0.0}, "against amorphous InGaZnO₄": {"in the gap": ["HSE06", "HISS", "r²SCAN"], "under the valence edge": ["TASK"]}, "in_HSE06": {"both_charges_can_be_the_lowest": true, "mass_weighted_distortion_angstrom_root_u": 10.6, "note": "The two charges differ in their bonds, so the distortion and any relaxation energy include that rebonding, which may have a barrier.", "from the edges of amorphous InGaZnO₄, eV": {"over_valence": 0.68, "under_conduction": 1.94}, "from the edges of amorphous SiO₂, eV": {"over_valence": 1.15, "under_conduction": 6.32}, "at the fixed atoms of charge 0": {"vertical_level_eV": 2.68, "relaxation_energy_eV": 2.0}, "eV in a cell of twice the area": 0.72}}], "U = E(q+1) + E(q−1) − 2E(q), in eV, by q": {"0": {"HSE06": 0.31, "HISS": 0.28, "TASK": -0.19}}, "charge_states": [{"charge": "+1", "formation_energy_eV": {"HSE06": 7.22, "HISS": 7.25}, "in_HSE06": {"net_spin_moment_mu_B": 2, "atoms": [{"atom": "In246", "bonds_angstrom": {"O230": 1.939, "O244": 2.005, "O207": 2.016, "O184": 2.095}, "bond_angles_degrees": [91.3, 101.8, 102.9, 106.6, 124.0, 126.5], "iao_charge": 1.28}, {"atom": "O188", "bonds_angstrom": {"Ga9": 1.938, "In25": 2.319}, "bond_angles_degrees": [84.6], "iao_charge": -0.43, "iao_charge_in_the_clean_stack": -0.84}, {"atom": "O184", "bonds_angstrom": {"Zn52": 1.846, "In246": 2.095, "In25": 2.176}, "bond_angles_degrees": [100.8, 109.6, 129.4], "iao_charge": -0.88, "iao_charge_in_the_clean_stack": -1.01}, {"atom": "In30", "bonds_angstrom": {"O107": 1.963, "O127": 2.011, "O123": 2.089, "O176": 2.246}, "bond_angles_degrees": [92.5, 92.6, 108.7, 110.9, 120.5, 123.0], "iao_charge": 1.32, "iao_charge_in_the_clean_stack": 1.3}, {"atom": "O202", "bonds_angstrom": {"Si157": 1.613, "In25": 2.118}, "bond_angles_degrees": [117.4], "iao_charge": -0.92, "iao_charge_in_the_clean_stack": -0.91}, {"atom": "In36", "bonds_angstrom": {"O209": 2.093, "O243": 2.1, "O63": 2.115, "O66": 2.189, "O85": 2.2}, "iao_charge": 1.25, "iao_charge_in_the_clean_stack": 1.23}, {"atom": "O130", "bonds_angstrom": {"Ga14": 1.829, "Zn56": 2.04, "In37": 2.171}, "bond_angles_degrees": [94.4, 111.8, 123.2], "iao_charge": -0.91, "iao_charge_in_the_clean_stack": -0.93}, {"atom": "In37", "bonds_angstrom": {"O128": 2.071, "O70": 2.074, "O67": 2.145, "O130": 2.171}, "bond_angles_degrees": [79.1, 96.3, 105.2, 106.2, 109.4, 141.5], "iao_charge": 1.21, "iao_charge_in_the_clean_stack": 1.23}], "new_bonds_angstrom": {"In37–O130": 2.17, "O184–In246": 2.09, "O207–In246": 2.02, "O230–In246": 1.94, "O244–In246": 2.0}, "broken_bonds_angstrom": {"In30–O202": 3.18, "In36–O130": 2.6, "In37–O188": 2.52}, "largest_move_of_a_host_atom_angstrom": {"within 5 Å": 0.54, "beyond": 0.54}, "hirshfeld_spins": {"O188": 0.84, "O184": 0.25, "O245": 0.25, "Zn52": 0.16}, "hyperfine_couplings_MHz": [{"atom": "O188", "isotope": "O-17", "isotropic": -24.7, "principal_values": [-157.7, 41.4, 42.3]}, {"atom": "O245", "isotope": "O-17", "isotropic": -23.8, "principal_values": [-71.0, -0.3, 0.0]}, {"atom": "Zn52", "isotope": "Zn-67", "isotropic": -49.7, "principal_values": [-69.6, -42.0, -37.4]}, {"atom": "O184", "isotope": "O-17", "isotropic": -8.9, "principal_values": [-54.4, 13.4, 14.1]}], "localised_orbitals": [{"eV": 0.62, "spin": "down", "filling": 0.0, "share_on_the_near_atoms": 0.51, "largest_shares": {"O184": 0.23, "O245": 0.23, "Zn52": 0.18, "O67": 0.11}}], "included_correction_for_periodic_images_eV": 0.01, "near_atoms_angstrom": {"In246": [0.02, -0.11, -0.07], "O244": [-0.72, 1.75, 0.16], "O230": [0.61, -1.22, 1.4], "O207": [1.63, 0.19, -1.25], "O184": [-1.46, -0.57, -1.47], "Si174": [0.26, 3.0, -0.01], "O64": [0.51, -2.44, -1.72], "Zn53": [1.09, 1.36, -2.61], "Si175": [0.18, -2.74, 1.65], "Zn52": [-1.46, -2.39, -1.8], "O116": [1.56, 2.97, 0.94], "O179": [-1.44, -2.83, 1.54], "O243": [0.77, 3.08, -1.56], "O83": [0.29, -0.08, -3.78], "In28": [3.59, -0.4, -1.2], "O177": [0.87, -3.69, 0.52], "O123": [-1.82, 2.13, -2.66], "In30": [-3.19, 1.92, -1.1], "In25": [-1.76, 0.2, -3.48], "O127": [-4.06, 0.17, -0.63], "O107": [-3.09, 3.1, 0.47], "Si157": [-4.18, -0.96, -1.74], "O202": [-3.77, -0.39, -3.2], "O85": [2.13, 2.47, -3.86], "O67": [-1.82, -4.04, -2.58], "O188": [-1.63, -1.87, -4.51], "O70": [0.94, -3.15, -4.31], "O63": [1.0, -5.1, -1.64], "Ga14": [-1.51, 3.32, -4.05], "In36": [1.93, 4.37, -2.76], "Zn56": [-0.86, 5.38, -1.69], "O130": [-0.5, 4.77, -3.6], "O176": [-4.7, 3.24, -2.11], "O66": [3.9, 4.36, -1.81], "In37": [-0.81, -4.26, -4.46], "Ga9": [-2.51, -0.99, -5.99], "O209": [3.04, -5.43, -4.06], "O128": [-2.52, -4.43, -5.62]}}, "change of HSE06's formation energy in a cell of twice the area, eV": -0.05}, {"charge": "0", "formation_energy_eV": {"HSE06": 7.6, "HISS": 7.97, "r²SCAN": 7.12}, "in_HSE06": {"net_spin_moment_mu_B": 1, "atoms": [{"atom": "In246", "bonds_angstrom": {"O230": 1.938, "O207": 1.999, "O244": 2.013, "O184": 2.137}, "bond_angles_degrees": [87.6, 98.2, 105.8, 109.2, 124.6, 126.9], "iao_charge": 1.28}, {"atom": "O184", "bonds_angstrom": {"Zn52": 1.955, "In246": 2.137, "In25": 2.227}, "bond_angles_degrees": [98.2, 105.5, 131.0], "iao_charge": -0.72, "iao_charge_in_the_clean_stack": -1.01}, {"atom": "O127", "bonds_angstrom": {"Si157": 1.644, "In30": 2.077}, "bond_angles_degrees": [123.0], "iao_charge": -0.7, "iao_charge_in_the_clean_stack": -0.91}, {"atom": "In30", "bonds_angstrom": {"O107": 1.965, "O123": 2.048, "O127": 2.077, "O176": 2.265}, "bond_angles_degrees": [90.1, 94.0, 109.0, 113.4, 115.1, 130.6], "iao_charge": 1.31, "iao_charge_in_the_clean_stack": 1.3}, {"atom": "O202", "bonds_angstrom": {"Si157": 1.615, "In25": 2.183, "In26": 2.446}, "bond_angles_degrees": [90.3, 113.6, 149.7], "iao_charge": -0.92, "iao_charge_in_the_clean_stack": -0.91}], "new_bonds_angstrom": {"In26–O202": 2.45, "O184–In246": 2.14, "O207–In246": 2.0, "O230–In246": 1.94, "O244–In246": 2.01}, "broken_bonds_angstrom": {"In30–O202": 3.25}, "largest_move_of_a_host_atom_angstrom": {"within 5 Å": 0.73, "beyond": 0.51}, "hirshfeld_spins": {"O184": 0.54, "O127": 0.38}, "hyperfine_couplings_MHz": [{"atom": "O184", "isotope": "O-17", "isotropic": -87.8, "principal_values": [-272.9, 3.8, 5.6]}, {"atom": "O127", "isotope": "O-17", "isotropic": -56.6, "principal_values": [-192.5, 9.9, 12.7]}, {"atom": "In246", "isotope": "In-115", "isotropic": -81.0, "principal_values": [-82.9, -81.8, -78.4]}, {"atom": "Zn52", "isotope": "Zn-67", "isotropic": -15.4, "principal_values": [-17.6, -15.3, -13.4]}], "localised_orbitals": [{"eV": 2.11, "spin": "down", "filling": 0.0, "share_on_the_near_atoms": 0.93, "largest_shares": {"O184": 0.48, "O127": 0.35}}], "included_correction_for_periodic_images_eV": 0.0, "near_atoms_angstrom": {"In246": [0.0, 0.0, 0.0], "O230": [0.49, -1.15, 1.48], "O207": [1.63, 0.44, -1.07], "O244": [-0.77, 1.86, 0.12], "O184": [-1.53, -0.45, -1.43], "O64": [0.57, -2.3, -1.62], "Si174": [0.25, 3.1, 0.01], "Zn53": [1.05, 1.49, -2.52], "Si175": [0.16, -2.69, 1.67], "Zn52": [-1.44, -2.38, -1.7], "O116": [1.54, 2.98, 0.97], "O179": [-1.46, -2.85, 1.52], "O127": [-3.55, 0.12, -0.63], "O83": [0.32, 0.04, -3.62], "O243": [0.75, 3.22, -1.53], "In28": [3.54, -0.27, -1.12], "O177": [0.93, -3.6, 0.56], "In30": [-3.01, 2.05, -1.15], "O123": [-1.77, 2.15, -2.78], "In25": [-1.76, 0.17, -3.55], "O107": [-3.11, 3.19, 0.45], "Si157": [-4.12, -0.98, -1.72], "O202": [-3.85, -0.34, -3.18], "O176": [-4.65, 3.28, -2.12], "In26": [5.02, -1.26, -3.98]}}, "change of HSE06's formation energy in a cell of twice the area, eV": -0.05, "higher_forms_without_the_electronic_search": {"HSE06": [{"eV_higher": 0.33, "net_spin_moment_mu_B": 1, "new_bonds_angstrom": {"O184–In246": 2.09, "O207–In246": 2.01, "O230–In246": 1.94, "O244–In246": 1.99}}]}}, {"charge": "−1", "formation_energy_eV": {"HSE06": 8.28, "HISS": 8.96, "r²SCAN": 7.12}, "in_HSE06": {"net_spin_moment_mu_B": 0, "atoms": [{"atom": "In246", "bonds_angstrom": {"O230": 1.946, "O207": 1.97, "O184": 2.09, "O244": 2.097}, "bond_angles_degrees": [82.0, 95.2, 111.1, 111.2, 120.8, 124.0], "iao_charge": 1.24}, {"atom": "In30", "bonds_angstrom": {"O107": 1.99, "O127": 2.027, "O123": 2.145, "O244": 2.207, "O184": 2.258}, "iao_charge": 1.31, "iao_charge_in_the_clean_stack": 1.3}, {"atom": "O176", "bonds_angstrom": {"Si147": 1.619, "Ga11": 1.87}, "bond_angles_degrees": [127.6], "iao_charge": -0.89, "iao_charge_in_the_clean_stack": -0.86}, {"atom": "O202", "bonds_angstrom": {"Si157": 1.623, "In25": 2.183, "In26": 2.478}, "bond_angles_degrees": [89.8, 117.2, 149.3], "iao_charge": -0.92, "iao_charge_in_the_clean_stack": -0.91}], "new_bonds_angstrom": {"In26–O202": 2.48, "In30–O184": 2.26, "In30–O244": 2.21, "O184–In246": 2.09, "O207–In246": 1.97, "O230–In246": 1.95, "O244–In246": 2.1}, "broken_bonds_angstrom": {"In30–O176": 3.35, "In30–O202": 3.28}, "largest_move_of_a_host_atom_angstrom": {"within 5 Å": 1.02, "beyond": 0.53}, "included_correction_for_periodic_images_eV": 0.03, "near_atoms_angstrom": {"In246": [0.26, -0.16, -0.13], "O244": [-0.61, 1.72, 0.23], "O230": [0.5, -1.15, 1.52], "O184": [-1.41, -0.36, -1.38], "O207": [1.8, 0.55, -1.12], "O64": [0.63, -2.22, -1.58], "In30": [-2.55, 1.49, -0.8], "Si174": [0.27, 3.06, 0.01], "Zn52": [-1.46, -2.27, -1.62], "Zn53": [1.06, 1.5, -2.58], "Si175": [0.17, -2.69, 1.69], "O179": [-1.46, -2.84, 1.53], "O116": [1.56, 3.05, 0.97], "O243": [0.74, 3.18, -1.53], "O83": [0.37, 0.06, -3.7], "O177": [0.94, -3.59, 0.58], "O123": [-1.76, 2.09, -2.7], "In28": [3.69, -0.18, -1.17], "In25": [-1.73, 0.13, -3.5], "O127": [-4.06, 0.16, -0.56], "O107": [-3.11, 3.07, 0.29], "Si157": [-4.2, -0.97, -1.67], "O202": [-3.82, -0.41, -3.14], "Si147": [4.87, 3.29, -1.36], "O176": [-4.76, 3.6, -2.18], "In26": [5.02, -1.26, -4.02], "Ga11": [-4.61, 4.32, -3.9]}}, "change of HSE06's formation energy in a cell of twice the area, eV": -0.01, "higher_forms_without_the_electronic_search": {"r²SCAN": [{"eV_higher": 0.29, "net_spin_moment_mu_B": 0, "new_bonds_angstrom": {"O184–In246": 2.05, "O207–In246": 2.02, "O230–In246": 1.97, "O244–In246": 2.01}}]}}], "to_add_to_HSE06's_formation_energies_eV": {"with Si from amorphous SiO₂ that is in equilibrium with the element O": -8.58}, "charges_tried_and_not_held": {"r²SCAN": {"+3": "a hole lay in the stack's own filled states, wholly or in part", "+2": "a hole lay in the stack's own filled states, wholly or in part", "+1": "a hole lay in the stack's own filled states, wholly or in part"}}, "agreement_of_the_functionals": {"formation_energies_of_one_sign": "3 of 3"}, "run_times": ["r²SCAN relaxation in our DFT code, 16 runs (245 atoms): 102 to 2,465 s each on 16 vCPUs (AMD EPYC, AMD EPYC 9755, Intel Xeon, Intel Xeon 6975P-C).", "search of the defect's forms with the learned potential PET-MAD, 2 runs (245 atoms): 208 to 288 s each on 16 vCPUs (AMD EPYC, Intel Xeon).", "r²SCAN single point with a search for lower states in our DFT code, 3 runs (245 atoms): 126 to 894 s each on 16 vCPUs (AMD EPYC, Intel Xeon).", "r²SCAN rough single points on the proposed forms in our DFT code, 6 runs (245 atoms): 72 to 191 s each on 16 vCPUs (AMD EPYC, Intel Xeon).", "relaxations with a learned potential, and not DFT, 4 runs (245 atoms): 5 to 15 s each on one shared H100.", "r²SCAN relaxation in our DFT code, 5 runs (245 atoms): 13 to 20 s each on one H100.", "HSE06 relaxation in our DFT code (245 atoms): 22 s on one H200.", "HSE06 single point with a search for lower states in our DFT code (245 atoms): 39 s on one H200.", "HSE06 relaxation in our DFT code, 10 runs (245 to 490 atoms): 18 to 136 s each on one H100.", "HSE06 single point with a search for lower states in our DFT code, 7 runs (245 atoms): 37 to 220 s each on one H100.", "HISS single point with a search for lower states in our DFT code, 3 runs (245 atoms): 51 to 116 s each on one H100.", "HISS single point with a search for lower states in our DFT code (245 atoms): 61 s on one H200.", "TASK single point with a search for lower states in our DFT code, 3 runs (245 atoms): 13 to 27 s each on one H100.", "TASK single point with a search for lower states in our DFT code (245 atoms): 119 s on 16 vCPUs (AMD EPYC)."]}